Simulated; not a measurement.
{"formula": "TbB4", "space_group": "P4/mbm", "property": "optical response and colour of a metal", "method": {"name": "r²SCAN", "program": "our DFT code", "known_error": "In our tests on 21 metals, its reflectance near 633 nm missed the measured one by 4 percentage points in the median, but by 19 to 28 in copper, TiN and AuAl₂, and in an earlier test by 38 in VN."}, "notes": ["The spectrum is that of independent particles, without local fields or spin–orbit coupling. The free electrons' damping isn't calculated, but taken as 0.1 eV. The transitions between bands are smeared by 0.1 eV, and their lifetimes, which would smooth peaks and dips, are left out.", "A reflectance is a flat surface's at normal incidence, and the colour is that of its mirror reflection in daylight. They and ε are means over polarisations. The film is free-standing and has that mean ε, and the sunlight is AM1.5G. The sphere is far smaller than the wavelength, and a value for a range is a mean over photon energy. The dip is the lowest clear local minimum from 390 to 750 nm, and its place is only rough.", "The 4f electrons of Tb are held in the core, so every transition from or to them is missing.", "The lowest plasmon is taken as the first energy at which ε₁ rises through zero with an ε₂ under 2, or under 5 if that zero is sharp. The strongest peak of energy loss can lie far higher.", "The remaining notes are on the crystal's structure and ground state.", "Tb is calculated as trivalent, with its 4f electrons held in the core, so their moment and levels are left out. Its PAW file is pslibrary's, regenerated with an added f projector that was set by agreement with VASP."], "structure": {"cell": {"a": 7.11, "c": 4.025}, "sites": [["Tb", "4g", 0.1821, 0.6821, 0], ["B", "4e", 0, 0, 0.2033], ["B", "4h", 0.4126, 0.9126, 0.5], ["B", "8j", 0.0387, 0.1756, 0.5]], "relaxed_in": "r²SCAN", "starting_structure": "a measured one from the Crystallography Open Database"}, "values": {"unscreened_plasma_energy_of_free_electrons_eV": 3.32, "least_unscreened_plasma_energy_over_polarisations_eV": 2.87, "polarisation_of_plasmon_and_onset": "along c", "lowest_plasmon_eV": 2.32, "interband_onset_eV": null, "width_of_clear_window_above_plasmon_eV": 0.0, "reflectance_percent": {"450 nm": 33, "550 nm": 33, "633 nm": 40, "650 nm": 41}, "permittivity_at_633_nm": {"ε1": 0.86, "ε2": 7.7}, "dip_in_reflectance": {"wavelength_nm": 520, "reflectance_percent": 30}, "interband_ε2": {"0.5 eV": 52, "0.75 eV": 47, "1 eV": 29, "1.25 eV": 16, "1.5 eV": 9.9, "2 eV": 7.5, "3 eV": 7.9, "5 eV": 8.6}, "colour_CIELAB": {"L*": 65, "a*": 7, "b*": 2, "C*": 8}, "sunlight_absorbed_by_an_opaque_piece_percent": 50, "daylight_through_a_10_nm_film_percent": 51, "width_of_hyperbolic_range_eV": 0.0, "absorption_of_a_small_sphere_in_water_um2_per_um3": {"400 to 700 nm": 20, "700 to 1350 nm": 8.5}, "mean_interband_ε2_from_800_to_2500_nm": 29}, "ground_state": {"method": "r²SCAN", "program": "our DFT code", "energy_above_hull_meV_per_atom": 0, "magnetic_order_without_4f_moments": "none"}, "notes_on_the_results": {"notes": ["The free electrons' plasma energy is 3.32 eV (2.9 across c and 4.1 along c). The plasmon is given for light polarised along c, where the crystal conducts best. With the transitions between bands, the lowest plasmon lies at 2.32 eV, where that polarisation's ε₁ rises through zero and ε₂, with the free electrons' part, is 4.4. With such a loss a zero counts only if its width is under a fifth of its energy, and this one's width is 0.44 eV. By axis, the lowest plasmons are: none under 8 eV (a zero at 0.72 eV is too damped) across c and 2.32 eV along c.", "Up to 8 eV, the mean ε₂ of the transitions between bands has a local peak of 10 at 4.6 eV. For light polarised along c, the ε₂ of the transitions between bands is already over 1 at 0.3 eV, the lowest energy that is looked at, so no onset is given. It is over 1 at the plasmon, so no clear window, in which it would stay under 1, opens there.", "At 633 nm, by axis, ε is 3.2 + 8.3i across c and −3.9 + 6.5i along c. Depending on the polarisation, it reflects 34% across c and 52% along c, a contrast of 18 points.", "Between 0.5 and 5 eV, a small sphere of it in water absorbs with its most prominent peak at 2.23 eV, where its cross-section for each volume is 24 μm² per μm³ and ε is −1.6 + 4.9i for the polarisation that absorbs most. By 5 eV that cross-section has risen further, to 39. The sphere's plasmon needs ε₁ near −3.5 and a small ε₂.", "From 1.62 eV to 2.32 eV, ε₁ is negative for one polarisation and positive for another, and that is the widest of several such stretches. But to count as hyperbolic it has to be larger in size than ε₂ in both, and no such range is 0.05 eV wide. Within that stretch it comes nearest at 2.09 eV, where ε is 4.2 + 8.1i across c and −3.0 + 5.9i along c."]}, "run_times": {"this_property": ["Our DFT code, r²SCAN single point with independent-particle optics (20 atoms, 300 k-points, 89 empty bands): 18 min on 4 vCPUs (AMD EPYC)."]}}